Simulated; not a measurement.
{"material": "amorphous WO₃", "nominal_atomic_percent": {"O": 75.0, "W": 25.0}, "how_its_cells_were_made": "The learned potential PET-MAD-S 1.6 cooled 6 melts of about 100 atoms (starting temperature 3800 to 4300 K) at 83 to 94 K/ps, with its pressure corrected to DFT's, to 45% of their starting temperature, and then to 300 K in a few ps. VASP, in r²SCAN+rVV10 without spin, then relaxed each glass's atoms and volume at 0 K. Springs kept the hot anions from pairing. So fast a quench leaves more disorder than a real glass has, and the composition may really crystallise or unmix.", "cell": "Number 4 of 6. One cell's values scatter about the glass's.", "atoms_in_the_cell": {"O": 75, "W": 25}, "structure": {"method": "A learned potential's quench, last relaxed in r²SCAN+rVV10 by our DFT code.", "cubic_cell_side_angstrom": 12.63, "positions_angstrom": {"O": [[0.06, 3.62, 9.31], [10.1, 0.61, 10.08], [4.31, 4.56, 6.47], [3.46, 2.29, 12.28], [3.48, 9.27, 9.41], [12.16, 9.05, 6.53], [2.77, 10.46, 11.72], [5.48, 9.9, 11.26], [10.52, 3.51, 10.65], [6.05, 1.25, 4.57], [3.96, 1.58, 2.14], [1.67, 0.37, 12.04], [1.59, 5.14, 5.8], [1.88, 7.38, 3.86], [0.22, 8.41, 1.43], [11.61, 4.33, 4.46], [1.19, 4.08, 11.67], [2.04, 9.75, 5.29], [2.58, 11.09, 7.31], [12.22, 11.2, 8.21], [9.55, 10.13, 7.41], [8.52, 4.96, 8.79], [0.81, 5.9, 1.89], [4.32, 9.95, 4.23], [7.55, 12.02, 7.71], [11.66, 5.11, 12.61], [3.06, 4.32, 1.7], [3.8, 2.74, 4.19], [4.73, 9.38, 1.5], [3.47, 7.05, 1.59], [5.64, 10.88, 6.39], [1.85, 7.63, 6.7], [12.59, 1.13, 8.65], [11.95, 6.02, 10.13], [0.51, 9.5, 11.09], [1.67, 11.68, 9.73], [0.08, 3.47, 6.9], [2.27, 2.7, 6.31], [2.15, 10.08, 2.51], [3.57, 5.43, 3.98], [7.94, 10.13, 5.1], [11.9, 1.56, 4.32], [12.37, 2.02, 11.3], [1.34, 7.69, 9.24], [3.86, 6.6, 8.48], [4.36, 12.47, 11.28], [3.99, 8.94, 6.88], [3.69, 12.37, 5.32], [10.78, 5.32, 7.0], [10.22, 2.57, 8.27], [1.25, 2.31, 1.16], [3.6, 11.89, 1.07], [4.8, 11.58, 8.99], [2.05, 2.18, 10.01], [5.26, 1.26, 7.25], [4.96, 12.03, 3.08], [12.37, 6.8, 5.37], [1.22, 6.96, 11.86], [6.02, 0.9, 0.54], [11.38, 7.66, 12.03], [1.49, 3.6, 3.67], [2.35, 1.04, 7.95], [12.54, 11.64, 3.4], [7.06, 8.84, 7.43], [12.42, 9.12, 3.95], [10.78, 10.07, 1.96], [11.36, 8.63, 9.23], [0.62, 12.53, 6.18], [12.04, 11.88, 11.03], [2.45, 4.16, 8.46], [8.38, 3.74, 6.33], [10.71, 6.74, 2.04], [0.44, 11.04, 0.79], [1.95, 0.99, 3.58], [6.5, 1.22, 9.71]], "W": [[1.63, 2.25, 11.71], [7.63, 10.31, 6.77], [9.43, 4.16, 7.61], [4.15, 10.65, 10.55], [0.89, 11.34, 11.67], [0.98, 8.29, 5.12], [0.2, 7.76, 10.73], [12.27, 5.01, 5.85], [12.43, 10.0, 2.27], [3.95, 10.5, 5.91], [11.99, 6.74, 0.94], [4.5, 0.87, 4.06], [2.56, 6.02, 2.55], [1.46, 2.85, 8.07], [1.36, 12.19, 8.03], [6.03, 0.24, 8.4], [2.42, 2.77, 2.44], [11.25, 9.74, 7.86], [12.07, 4.41, 10.92], [11.19, 1.82, 9.69], [2.93, 7.96, 8.2], [0.47, 0.37, 4.42], [3.09, 4.12, 5.39], [3.86, 10.53, 2.38], [4.37, 0.73, 0.24]]}}, "density": {"method": "The volume that VASP's r²SCAN+rVV10 gave after the learned potential's quench.", "known_error": "It was 4% from the measured density (root mean square) in 45 oxide glasses and dense films.", "caution": "Some of these results are doubtful; see the notes after them.", "g_per_cm3": 4.78, "notes_on_the_results": {"caution": ["In this cell, 19% of the volume lies over 2.2 Å from any atom, where silica's cells have under 10%. Such holes can put the density, the conductivity and the dielectric constants far under a dense film's."]}}, "thermal_conductivity": {"method": "Calculated by the harmonic theory of Allen and Feldman, in r²SCAN+rVV10 without spin, by our plane-wave PAW DFT code. That relaxed the cell's atoms again at its volume, to 0.003 eV/Å, and found its force constants by perturbation theory, at 500 eV and Γ. They were interpolated to 4×4×4 wavevectors, with the long-ranged forces of the Born charges. A mode's diffusivity sums its couplings to the others by the heat flux, and we gave that sum's delta function a Gaussian's standard deviation of 1.1 meV, which is four spacings of the lower half of the modes. The modes have Bose–Einstein statistics, and the structure is frozen at every temperature. Anharmonicity, the long free paths of sound waves, any electrons' heat and a film's interfaces are left out.", "known_error": "It usually reads low, and it failed its check on films. For about 55 bulk oxide glasses at room temperature, it gave a median 0.8 of the measured value, and 0.65 to 1.1 for eight in ten. About a quarter of those were measured as diffusivities, which we multiplied by our own heat capacities. For 19 oxide and nitride films the median was 0.8 too, but that range was 0.5 to 1.6, and it predicted the changes between one laboratory's films no better than assuming none. In–Zn and In–Ga–Zn oxides read 0.45 to 0.75, and no oxide of Hf or Zr could be checked. Other temperatures are nearly unchecked, and the cold values can be much lower still, as Si₃N₄'s was at 100 K.", "at_300_k_w_per_m_k": 0.361, "along_x_y_and_z_at_300_k_w_per_m_k": [0.172, 0.432, 0.48], "by_temperature_w_per_m_k": {"100 K": 0.196, "150 K": 0.259, "200 K": 0.303, "250 K": 0.336, "300 K": 0.361, "400 K": 0.396, "500 K": 0.417, "600 K": 0.43}}, "dielectric_response": {"method": "Perturbation theory in r²SCAN+rVV10 by our DFT code, on a shifted 2×2×2 mesh, with the ions' part from the harmonic modes at Γ. One soft mode can dominate that part in a cell.", "known_error": "These weren't themselves checked against measurements. In 356 oxide cells both constants were a median 2% above those of a method in VASP, whose static constant erred by about 25% against measured oxides. That one was 1.6 to 1.8 times too high for five of nine films with much La or Zr, and only 0.4 to 0.6 of the four highest measured constants, those of Nb₂O₅, SrTa₂O₆, LaLuO₃ and a bismuth borate.", "electronic_dielectric_constant": 3.02, "static_dielectric_constant": 15.0, "mean_born_charges_e": {"O": -1.83, "W": 5.5}}, "run_times": ["r²SCAN+rVV10 relaxation, perturbation theory with a field and Allen–Feldman sums in our DFT code (100 atoms): 2,069 s on 16 vCPUs (AMD EPYC)."]}